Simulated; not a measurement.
{"material": "amorphous HfSiO₄", "defect": "interstitial Na", "method": "These results are calculated by density functional theory, in the hybrid HSE06 unless a key names another functional. The film is modelled by 6 periodic cells, with no surface, which were chosen from 8 for a low energy, a wide gap and few dangling bonds. First the learned potential PET-MAD-S 1.6 quenched them from the melt at about 70 K/ps, with springs to keep hot anions from pairing. r²SCAN then aged each by keeping whichever of over 100 local disturbances lowered it, and r²SCAN+rVV10 relaxed it to zero stress. Plain r²SCAN then relaxed its atoms once more. Each site is a random hollow of a cell. The film only relaxes about the defect, and isn't melted or annealed with it, so an impurity that was there during growth may be bonded otherwise. The search can move the defect by a bond or more, and to another place at each charge. Our plane-wave PAW DFT code relaxed each charge at fixed volume and spin, first in r²SCAN (500 eV) from distorted starts and from the neighbouring charges' structures, and then in HSE06 (450 eV) from the best of those, at Γ. Spin–orbit coupling and zero-point motion are left out. Charged cells have Kumagai and Oba's correction, and vertical levels that of Gake et al., both in our own code, with the film's dielectric constants from perturbation theory in r²SCAN, at Γ in one to three of its cells.", "known_error": "In our tests, mostly on vacancies, H and main-group guests in oxides and nitrides, a site's thermodynamic level in HSE06 moved by 0.05 eV in VASP at the same structures (root mean square), by 0.2 in a cell four times as large, and by 0.2 with 60% more starts, which moved a mean of six sites by 0.1. Most hardly moved, and a few by 1 eV or more. Those starts moved HSE06's vertical levels by 0.4 eV, and formation energies in both HSE06 and r²SCAN by 0.2, apart from two sites in Si₃N₄. Where we compared them, HSE06's gaps of such cells lay from about 1.5 eV under measured ones (SiO₂ and AlN) to about 1 over (Nb₂O₅), so whether a level near an edge is in a real film's gap isn't settled.", "check_against_measurements": "In HSE06, eleven vertical levels in amorphous oxides were 0.9 eV from measured absorption, photoemission and detrapping energies (root mean square), which misses our bar of 0.6, though an absorption also has the attraction that these leave out. The error in a change was 1.2 eV, against 2.1 for predicting none. HSE06's thermodynamic levels in two silicate glasses failed against redox potentials in melts: under 80% of pairs were in order, and changes were worse than predicting none. A melt compensates each charge and these cells don't, and the errors follow the defect's charge, by about 1 eV for each unit.", "definitions": "A level is the Fermi level at which two relaxed charges are equal in energy, whatever barrier lies between them. A vertical level keeps the atoms of its first charge, and has no attraction between electron and hole. Each method's edges are its own highest filled and lowest empty levels of the same cell with nothing added. They can be tail states, and they and the film's own traps can lie on the miscoordinated atoms that a fast quench leaves. U is the level at which a charge gains an electron less that at which it loses one. It is given only at sites where every carrier is on or beside the defect, and the spin on the Na changes in both steps with no bond between anions made or broken, so its mean needn't be the difference of the mean levels. A carrier counts as spread if under about half of it lies in a sphere of 15 atoms' volume. So small a cell can't hold a shallow, hydrogen-like state. A state with no unpaired electron is spin-restricted. Each method has its own state of each charge, which is the lowest that it found, except that one with a spread carrier has to be 0.7 eV lower to count, and one with a carrier trapped elsewhere 0.5 eV. Charges that weren't tried can be lower, as the film itself can trap further carriers. A bond is any contact within 0.45 Å of the covalent radii's sum that no third atom bridges at over 80°. Formation energies have the Fermi level at the method's own valence edge, and exchange atoms with bcc Na. They leave out what the glass itself gained, where undoing the defect shows a gain. If the Na held all the change, its formal valence would be the charge. An atom's spin or share is that in its Voronoi cell.", "charges_tried": ["+1", "0"], "site": "5 of 6", "place_angstrom": [2.96, 3.37, 3.31], "the_host_cells_atoms_by_number_of_bonds_in_r2scan": {"Hf": {"5": 5, "6": 9, "7": 4}, "O": {"2": 40, "3": 29, "4": 3}, "Si": {"4": 18}}, "structure_before_relaxing_made_from_the_r2scan_host": {"lattice_angstrom": [[11.917, 0.089, -0.048], [0.1, 10.959, -0.023], [-0.044, -0.022, 11.707]], "positions_angstrom": {"Hf1": [8.77, 1.28, 11.3], "Hf2": [3.52, 7.93, 1.06], "Hf3": [5.63, 10.28, 0.23], "Hf4": [7.26, 10.35, 9.0], "Hf5": [11.68, 1.98, 4.82], "Hf6": [3.83, 9.63, 4.35], "Hf7": [6.43, 8.06, 6.2], "Hf8": [4.87, 8.41, 9.19], "Hf9": [7.52, 6.52, 8.94], "Hf10": [10.15, 3.34, 2.2], "Hf11": [7.11, 8.44, 2.9], "Hf12": [7.24, 3.29, 9.19], "Hf13": [11.33, 5.19, 5.19], "Hf14": [0.29, 3.2, 10.49], "Hf15": [1.76, 10.79, 9.39], "Hf16": [8.92, 8.49, 11.28], "Hf17": [0.06, 0.48, 0.44], "Hf18": [10.35, 4.05, 7.98], "O19": [3.36, 3.97, 8.41], "O20": [3.06, 6.53, 9.05], "O21": [10.43, 0.71, 10.25], "O22": [10.52, 1.32, 3.08], "O23": [12.01, 10.23, 8.63], "O24": [5.75, 6.94, 8.07], "O25": [9.33, 9.65, 9.22], "O26": [10.73, 4.71, 10.14], "O27": [1.11, 6.04, 4.98], "O28": [8.04, 8.33, 4.79], "O29": [8.25, 10.84, 2.82], "O30": [1.53, 7.56, 7.08], "O31": [10.36, 8.79, 5.96], "O32": [9.82, 6.41, 4.9], "O33": [5.85, 2.89, 10.71], "O34": [8.52, 4.91, 8.46], "O35": [10.9, 3.3, 6.06], "O36": [6.68, 6.6, 2.67], "O37": [0.69, 7.6, 9.62], "O38": [2.1, 0.93, 7.92], "O39": [6.04, 6.36, 5.38], "O40": [10.88, 8.17, 11.49], "O41": [10.05, 0.55, 7.5], "O42": [5.52, 9.01, 1.8], "O43": [1.62, 1.9, 5.44], "O44": [7.21, 8.32, 9.88], "O45": [6.12, 0.85, 1.35], "O46": [4.07, 4.96, 10.86], "O47": [11.17, 2.48, 0.46], "O48": [8.79, 6.39, 10.75], "O49": [5.72, 9.12, 4.58], "O50": [7.51, 0.25, 7.24], "O51": [1.34, 0.48, 1.91], "O52": [11.59, 3.72, 3.56], "O53": [8.39, 8.41, 1.4], "O54": [8.7, 1.75, 5.4], "O55": [8.72, 2.66, 7.79], "O56": [5.89, 9.38, 7.68], "O57": [8.45, 2.06, 1.49], "O58": [3.17, 10.62, 5.87], "O59": [5.26, 4.59, 3.55], "O60": [1.71, 7.49, 0.34], "O61": [3.64, 10.64, 0.53], "O62": [10.53, 9.63, 3.43], "O63": [11.61, 11.06, 5.31], "O64": [3.98, 2.03, 6.62], "O65": [7.8, 10.4, 11.31], "O66": [11.17, 5.58, 7.12], "O67": [5.84, 3.29, 7.88], "O68": [8.3, 7.44, 7.07], "O69": [1.64, 4.57, 10.28], "O70": [4.63, 8.21, 11.17], "O71": [11.74, 2.81, 8.69], "O72": [3.7, 0.37, 3.22], "O73": [0.91, 9.76, 11.18], "O74": [3.19, 7.84, 5.03], "O75": [5.96, 4.7, 0.99], "O76": [5.39, 10.35, 9.91], "O77": [4.39, 4.5, 6.05], "O78": [10.21, 10.81, 1.0], "O79": [7.63, 1.3, 9.68], "O80": [8.87, 3.71, 3.67], "O81": [2.84, 9.01, 8.9], "O82": [6.82, 2.05, 3.62], "O83": [2.78, 9.19, 2.49], "O84": [6.51, 5.19, 10.09], "O85": [8.66, 3.46, 10.85], "O86": [9.91, 4.9, 1.0], "O87": [6.94, 3.88, 5.46], "O88": [0.75, 8.63, 4.77], "O89": [1.23, 1.33, 10.74], "O90": [4.13, 6.35, 1.94], "Si91": [8.7, 1.27, 6.96], "Si92": [7.29, 1.24, 2.34], "Si93": [7.84, 2.89, 4.58], "Si94": [0.51, 8.15, 11.15], "Si95": [2.66, 1.13, 6.41], "Si96": [5.55, 4.38, 11.16], "Si97": [5.65, 4.84, 5.11], "Si98": [10.5, 10.73, 8.84], "Si99": [9.23, 7.66, 5.71], "Si100": [9.9, 10.86, 2.62], "Si101": [9.46, 4.92, 11.15], "Si102": [11.31, 9.56, 4.89], "Si103": [1.93, 7.63, 8.61], "Si104": [4.38, 3.44, 7.26], "Si105": [5.5, 5.56, 2.29], "Si106": [2.92, 10.8, 1.99], "Si107": [3.04, 4.97, 9.63], "Si108": [1.69, 7.47, 5.45], "Na109": [2.96, 3.37, 3.31]}}, "gap_in_hse06_ev": 5.92, "gap_in_r2scan_ev": 4.71, "levels": [{"charges": "+1/0", "above_valence_edge_in_hse06_ev": 5.28, "below_conduction_edge_in_hse06_ev": 0.64, "above_valence_edge_in_r2scan_ev": 4.37, "notes_on_hse06": ["Here a carrier lies mainly on the film's atoms beyond the defect's first neighbours at charge 0, in a trap that the film has anyway or that the defect made."]}], "states_in_hse06": [{"charge": "+1", "unpaired_electrons": 0, "lowest_of_the_charges_tried_at_fermi_levels": "below 5.28 eV", "formation_energy_in_r2scan_ev": -5.12, "correction_included_in_hse06_ev": 0.33, "bonds_of_the_added_Na": "O at 2.23, O at 2.38, O at 2.56, O at 2.58 Å", "unpaired_electrons_tried_in_either_method": [0], "starts": {"HSE06": 1, "r²SCAN": 7}, "largest_force_ev_per_angstrom": 0.025, "relaxed_positions_of_atoms_that_moved_over_0.15_angstrom": {"Na109": [4.29, 2.42, 3.96]}}, {"charge": "0", "unpaired_electrons": 1, "carriers": "some trapped elsewhere in the film", "lowest_of_the_charges_tried_at_fermi_levels": "above 5.28 eV", "formation_energy_in_r2scan_ev": -0.76, "bonds_of_the_added_Na": "O at 2.22, O at 2.40, O at 2.48, O at 2.56 Å", "atoms_with_most_spin": [{"atom": "Hf7", "spin": 0.3, "from_the_added_atom_angstrom": 6.0, "bonds": "O at 1.95, O at 2.03, O at 2.10, O at 2.20, O at 2.23, O at 2.29 Å"}, {"atom": "Hf8", "spin": 0.2, "from_the_added_atom_angstrom": 7.0, "bonds": "O at 2.03, O at 2.03, O at 2.05, O at 2.14, O at 2.17, O at 2.67, O at 2.69 Å"}], "unpaired_electrons_tried_in_either_method": [1], "starts": {"HSE06": 2, "r²SCAN": 15}, "largest_force_ev_per_angstrom": 0.027, "relaxed_positions_of_atoms_that_moved_over_0.15_angstrom": {"Hf6": [3.75, 9.5, 4.44], "Hf8": [4.82, 8.49, 9.04], "O56": [6.08, 9.41, 7.74], "O74": [3.06, 7.7, 4.91], "Na109": [4.36, 2.34, 3.98]}}]}